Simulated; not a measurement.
{"formula": "NaInGe2O6", "space_group": "C2/c", "property": "phonon spectrum", "method": {"name": "harmonic phonons by finite displacements in r²SCAN", "program": "The DFT code for the forces and phonopy 4.13 for the dynamical matrices, with our own scripts for the force constants, their interpolation and the sums", "known_error": "In our tests of r²SCAN on insulators without moments, the highest optical frequency at Γ, without any longitudinal shift, was typically 1.3% from the measured one (91 crystals) and the entropy at 298 K 1.2% (62), with nine in ten within about 6 and 4%, but one soft polar mode was 30% too low. Those tests had phonopy's usual interpolation, and not this one, which hasn't been tested against measurement. It's least sure for the softest sound waves, which it can make too stiff or too soft, and so for the displacements, above all in layers, chains or molecules."}, "notes": ["The force constants are from frozen waves at 6 distinct wavevectors, on a superlattice that is at least 11 Å across.", "The LO–TO splitting is from Born charges and ε∞ found by perturbation theory with r²SCAN.", "The optical frequencies at Γ are without the shift of the longitudinal modes.", "The sums over the modes are given whether or not the crystal survives to each temperature, and leave out anharmonicity and thermal expansion.", "An instability between the calculated wavevectors could be missed, as could a weak one to a uniform strain.", "The Debye temperature is that of a Debye spectrum with the same mean frequency, and can lie far from the usual one, which rests on the sound waves.", "Wavevectors q are in the reciprocal axes of the conventional cell.", "The remaining notes are on the crystal's structure and ground state.", "The gap in r²SCAN is typically 20 to 30% too narrow, by our tests."], "structure": {"cell": {"a": 10.258, "b": 9.156, "c": 5.605, "beta": 107.2}, "sites": [["Na", "4e", 0, 0.1956, 0.25], ["In", "4e", 0, 0.6006, 0.25], ["Ge", "8f", 0.2089, 0.091, 0.7539], ["O", "8f", 0.1124, 0.4169, 0.1435], ["O", "8f", 0.1403, 0.0206, 0.9856], ["O", "8f", 0.1426, 0.2613, 0.6645]], "relaxed_in": "r²SCAN", "starting_structure": "a measured one from the Crystallography Open Database"}, "values": {"has_imaginary_modes": false, "highest_frequency_cm-1": 917, "optical_frequencies_at_gamma_cm-1": [84, 85, 98, 107, 117, 118, 122, 123, 128, 146, 165, 173, 178, 180, 185, 191, 206, 215, 231, 238, 240, 244, 257, 265, 265, 274, 279, 282, 326, 331, 334, 349, 358, 376, 376, 397, 420, 421, 433, 469, 477, 483, 495, 506, 525, 720, 724, 743, 775, 775, 785, 813, 833, 850, 863, 884, 888], "highest_longitudinal_frequency_at_gamma_cm-1": 917, "frequencies_at_zone_boundary_cm-1": {"q = (1, 0, 0)": [45, 73, 84, 86, 86, 99, 113, 121, 124, 143, 144, 145, 157, 165, 173, 174, 186, 201, 203, 203, 216, 219, 231, 236, 238, 242, 259, 268, 282, 287, 308, 311, 327, 327, 328, 354, 361, 383, 395, 420, 428, 452, 456, 486, 490, 501, 503, 537, 719, 743, 744, 775, 778, 805, 820, 834, 839, 883, 891, 911], "q = (1/2, 1/2, 0)": [52, 59, 67, 79, 98, 106, 109, 113, 114, 123, 124, 147, 159, 161, 164, 175, 184, 189, 199, 213, 221, 225, 227, 243, 250, 251, 258, 265, 278, 278, 299, 322, 325, 337, 345, 348, 378, 379, 414, 420, 424, 435, 466, 486, 496, 498, 503, 533, 719, 745, 757, 775, 779, 784, 808, 840, 866, 887, 888, 901], "q = (1/2, 1/2, 1/2)": [61, 82, 90, 98, 109, 109, 114, 123, 132, 136, 150, 153, 163, 169, 178, 178, 189, 190, 204, 205, 210, 213, 229, 231, 232, 249, 250, 256, 284, 299, 300, 304, 319, 333, 334, 363, 373, 382, 406, 415, 445, 452, 464, 481, 492, 503, 516, 521, 716, 720, 764, 767, 801, 808, 831, 838, 871, 873, 880, 888], "q = (0, 0, 1/2)": [70, 70, 78, 78, 101, 101, 118, 118, 139, 139, 145, 145, 158, 158, 174, 174, 195, 195, 204, 204, 213, 213, 226, 226, 248, 248, 259, 259, 277, 277, 316, 316, 328, 328, 355, 355, 372, 372, 417, 417, 452, 452, 479, 479, 491, 491, 516, 516, 719, 719, 765, 765, 808, 808, 833, 833, 872, 872, 882, 882], "q = (1, 0, 1/2)": [91, 91, 101, 101, 111, 111, 123, 123, 142, 142, 153, 153, 160, 160, 180, 180, 193, 193, 200, 200, 222, 222, 225, 225, 237, 237, 251, 251, 282, 282, 307, 307, 324, 324, 350, 350, 370, 370, 421, 421, 433, 433, 478, 478, 484, 484, 527, 527, 719, 719, 766, 766, 802, 802, 837, 837, 872, 872, 885, 885]}, "dispersion_cm-1": {"(ζ, 0, 0)": {"ζ = 0": [0, 0, 0, 84, 85, 99, 107, 118, 118, 122, 123, 129, 146, 165, 173, 180, 184, 191, 191, 206, 228, 231, 240, 244, 246, 257, 265, 274, 279, 282, 288, 326, 331, 336, 349, 358, 376, 380, 397, 420, 422, 433, 469, 477, 495, 506, 509, 525, 720, 743, 775, 775, 785, 805, 813, 833, 863, 875, 884, 888], "ζ = 1/2*": [43, 51, 71, 86, 96, 101, 101, 106, 112, 134, 136, 142, 147, 164, 172, 174, 186, 194, 196, 212, 221, 224, 238, 242, 249, 252, 261, 262, 276, 290, 292, 322, 327, 338, 345, 348, 366, 380, 400, 418, 425, 443, 461, 482, 498, 500, 504, 532, 719, 743, 763, 775, 779, 809, 813, 834, 845, 884, 890, 899], "ζ = 1": [45, 73, 84, 86, 86, 99, 113, 121, 124, 143, 144, 145, 157, 165, 173, 174, 186, 201, 203, 203, 216, 219, 231, 236, 238, 242, 259, 268, 282, 287, 308, 311, 327, 327, 328, 354, 361, 383, 395, 420, 428, 452, 456, 486, 490, 501, 503, 537, 719, 743, 744, 775, 778, 805, 820, 834, 839, 883, 891, 911]}, "(0, ζ, 0)": {"ζ = 0": [0, 0, 0, 84, 85, 98, 107, 117, 122, 123, 128, 129, 146, 173, 178, 179, 180, 185, 191, 207, 215, 231, 238, 241, 244, 259, 265, 265, 274, 279, 282, 331, 334, 343, 349, 370, 377, 397, 410, 420, 421, 433, 469, 483, 489, 506, 513, 525, 721, 724, 743, 775, 775, 785, 813, 850, 863, 884, 888, 917], "ζ = 1/2*": [39, 60, 79, 88, 92, 99, 102, 111, 117, 121, 136, 142, 154, 163, 167, 177, 183, 187, 200, 214, 220, 225, 233, 238, 243, 251, 264, 265, 274, 283, 298, 323, 326, 332, 339, 362, 375, 382, 413, 417, 421, 445, 465, 488, 489, 503, 504, 534, 720, 729, 747, 775, 778, 794, 808, 846, 853, 886, 888, 915], "ζ = 1": [45, 73, 84, 86, 86, 99, 113, 121, 124, 143, 144, 145, 157, 165, 173, 174, 186, 201, 203, 203, 216, 219, 231, 236, 238, 242, 259, 268, 282, 287, 308, 311, 327, 327, 328, 354, 361, 383, 395, 420, 428, 452, 456, 486, 490, 501, 503, 537, 719, 743, 744, 775, 778, 805, 820, 834, 839, 883, 891, 911]}, "(0, 0, ζ)": {"ζ = 0": [0, 0, 0, 84, 85, 99, 107, 117, 118, 122, 123, 129, 146, 165, 173, 178, 180, 185, 191, 206, 218, 231, 239, 240, 244, 257, 265, 274, 279, 282, 297, 326, 331, 334, 349, 358, 376, 397, 410, 420, 433, 469, 473, 477, 483, 495, 506, 525, 720, 729, 743, 775, 785, 813, 833, 843, 863, 871, 884, 888], "ζ = 1/4*": [40, 41, 85, 88, 99, 108, 110, 116, 131, 132, 133, 141, 145, 148, 165, 167, 189, 190, 199, 203, 219, 219, 237, 238, 243, 253, 265, 267, 274, 284, 308, 321, 326, 335, 341, 367, 372, 382, 413, 421, 435, 464, 476, 482, 483, 494, 511, 522, 718, 725, 751, 775, 794, 812, 832, 839, 861, 877, 884, 885], "ζ = 1/2": [70, 70, 78, 78, 101, 101, 118, 118, 139, 139, 145, 145, 158, 158, 174, 174, 195, 195, 204, 204, 213, 213, 226, 226, 248, 248, 259, 259, 277, 277, 316, 316, 328, 328, 355, 355, 372, 372, 417, 417, 452, 452, 479, 479, 491, 491, 516, 516, 719, 719, 765, 765, 808, 808, 833, 833, 872, 872, 882, 882]}}, "density_of_states": {"bin_width_cm-1": 50, "percent_of_modes": [1, 7, 12, 11, 11, 8, 7, 5, 6, 6, 4, 0, 0, 0, 4, 4, 5, 6, 0]}, "mean_frequency_cm-1": 373, "mean_frequency_by_element_cm-1": {"Na": 168, "In": 177, "Ge": 300, "O": 464}, "debye_temperature_of_the_mean_frequency_K": 715, "widest_gap_cm-1": 179, "branch_groups": [{"branches": 48, "range_cm-1": [0, 537], "kinetic_energy_percent": {"O": 53, "Ge": 22, "In": 12, "Na": 12}}, {"branches": 12, "range_cm-1": [716, 917], "kinetic_energy_percent": {"O": 89, "Ge": 11}}], "zero_point_energy_meV_per_atom": 69.3, "vibrational_free_energy_meV_per_atom": {"50 K": 69, "100 K": 67, "200 K": 58, "298 K": 40, "600 K": -48, "1000 K": -219}, "vibrational_entropy_J_per_K_mol_atoms": {"50 K": 1.4, "100 K": 5.3, "200 K": 13.5, "298 K": 20.2, "600 K": 34.9, "1000 K": 47.0}, "isochoric_heat_capacity_J_per_K_mol_atoms": {"50 K": 3.2, "100 K": 8.5, "200 K": 15.2, "298 K": 18.7, "600 K": 22.8, "1000 K": 24.1}, "isochoric_specific_heat_at_298_K_J_per_g_K": 0.494, "mean_on_site_force_constant_N_per_m": {"Na": 43, "In": 285, "Ge": 583, "O": 263}, "rms_displacement_along_one_axis_at_298_K_Å": {"Na": 0.132, "In": 0.072, "Ge": 0.072, "O": 0.095}, "rms_displacement_along_one_axis_at_0_K_Å": {"Na": 0.071, "In": 0.033, "Ge": 0.036, "O": 0.058}, "rms_displacement_by_axis_at_298_K_Å": {"Na": {"a": 0.162, "b": 0.118, "c": 0.127}, "In": {"a": 0.071, "b": 0.075, "c": 0.07}, "Ge": {"a": 0.069, "b": 0.077, "c": 0.071}, "O": {"a": 0.089, "b": 0.102, "c": 0.093}}}, "ground_state": {"method": "r²SCAN", "program": "dft", "energy_above_hull_meV_per_atom": 0, "magnetic_order": "none"}, "notes_on_the_results": {"notes": ["For the interpolation, each force constant, apart from the dipoles' part, which is summed by Ewald's method, is shared among its pair's periodic images, with weights that fall as the seventh power of their distance, and the shares are then adjusted to meet Born and Huang's conditions of rotational invariance and zero stress. That leaves the modes at the superlattice's own wavevectors as they were calculated.", "The zone's boundary is listed only where a wave doubles the cell. The softest mode there has 45% of its kinetic energy on O, 29% on Ge and 17% on In. O moves furthest.", "The dispersion's lines are in the reciprocal axes of the conventional cell, and run from Γ up to the wave that doubles the primitive cell. A point with * is interpolated, which is least sure for the lowest branches, and can make a real mode imaginary, or an imaginary one real. At ζ = 0 the longitudinal modes have their shift for that direction."]}, "run_times": {"this_property": ["r²SCAN single point, 141 runs: from 8 s (20 atoms, 64 k-points) to 36 s (40 atoms, 32 k-points) on 16 vCPUs, summing to 41 min.", "r²SCAN DFPT permittivity and Born charges with their ground state (20 atoms, 36 k-points, further k-points of its own for the field's response): 23 s on 16 vCPUs (AMD EPYC).", "phonopy, phonon spectrum and thermal properties from given force constants (20 atoms): 7 s on 4 vCPUs (AMD EPYC).", "phonopy, phonon spectrum and thermal properties from given force constants (20 atoms): 40 s on 1 vCPU (Intel Xeon).", "phonopy, phonon density of states from given force constants (20 atoms): 14 s on 1 vCPU (Intel Xeon).", "phonopy, phonon dispersion from given force constants (20 atoms): 1 s on 1 vCPU (Intel Xeon).", "Together these used 11 vCPU-hours."]}}